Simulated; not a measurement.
{"formula": "MgTiCu4Al2", "space_group": "P4/mmm", "property": "Bader charges", "method": {"name": "r²SCAN, with Bader's analysis of the density", "program": "our DFT code", "known_error": "In our tests on over 100 crystals, our DFT code's and VASP's mean charges of an element differed by 0.01 e in the median, and by about 0.3 e at most, in perchlorates, where our DFT code's match a calculation with all the electrons."}, "notes": ["Sites are numbered by element in the order of the structure's list, and are given only where an element's atoms differ by 0.05 e or more.", "A Bader charge is not an oxidation state: in a salt it's usually smaller, and in an alloy it also counts how the atoms share the space.", "Our own script averages the atoms' charges, and gives any maximum of the density on a bond between two like atoms of a non-metal or metalloid to those atoms.", "Electrons between the atoms, as in an electride, count as an atom's unless the density has a maximum there."], "structure": {"cell": {"a": 4.269, "c": 5.977}, "sites": [["Mg", "1a", 0, 0, 0], ["Ti", "1d", 0.5, 0.5, 0.5], ["Cu", "4i", 0, 0.5, 0.2607], ["Al", "1b", 0, 0, 0.5], ["Al", "1c", 0.5, 0.5, 0]], "relaxed_in": "r²SCAN", "starting_structure": "a calculated one from the Open Quantum Materials Database"}, "values": {"mean_charges_e": {"Mg": 1.6, "Ti": 1.34, "Cu": -1.28, "Al": 1.09}, "charges_of_unlike_sites_e": {"Al1": 1.34, "Al2": 0.85}, "mean_basin_volumes_Å3": {"Mg": 5.3, "Ti": 10.0, "Cu": 18.3, "Al": 10.2}}, "ground_state": {"method": "r²SCAN", "program": "our DFT code", "energy_above_hull_meV_per_atom": 28, "magnetic_order": "none"}, "run_times": {"this_property": ["Our DFT code, r²SCAN single point with Bader charges (8 atoms, 768 k-points): 53 s on 4 vCPUs (Intel Xeon)."]}}